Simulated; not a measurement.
{"formula": "LaFe2Al5", "space_group": "Immm", "property": "altermagnetism and spin splitting", "method": {"name": "r²SCAN", "program": "dft", "known_error": "Its classing of a given order agreed with a second analysis for all 137 antiferromagnets in our tests, so it is as sure as the calculated order and structure."}, "notes": ["The remaining notes are on the crystal's structure and ground state.", "r²SCAN puts the magnetic metals Cr, Fe and Co too low in energy beside many of their compounds, so one that has been made can seem unstable, most of all where that element is among its competing phases.", "r²SCAN can give a metal moments that are too large, or that the real one lacks, and can choose the wrong order."], "structure": {"cell": {"a": 3.964, "b": 7.291, "c": 9.743}, "sites": [["La", "2a", 0, 0, 0], ["Fe", "4j", 0.5, 0, 0.2583], ["Al", "2d", 0.5, 0, 0.5], ["Al", "8l", 0, 0.1869, 0.3404]], "relaxed_in": "r²SCAN", "starting_structure": "a calculated one from the Alexandria database"}, "values": {"is_altermagnet": false, "largest_spin_moment_within_a_sphere_μB": 2.12}, "ground_state": {"method": "r²SCAN", "program": "dft", "energy_above_hull_meV_per_atom": 83, "magnetic_order": "antiferromagnetic"}, "notes_on_the_results": {"notes": ["In the calculated order, spins are parallel out to 3.96 Å, and opposed in all of the Fe–Fe pairs at 4.15 Å and in none at 4.71 Å. The real crystal's pattern can be another.", "It isn't an altermagnet, since a translation takes one spin's atoms to the other's, which makes the two spins' bands the same at every k-point. None of the orders that were searched is one."]}}